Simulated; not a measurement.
{"formula": "Mg7Pt2Au2", "space_group": "Imm2", "property": "Mössbauer parameters", "of": {"nucleus": "197Au"}, "method": {"name": "r²SCAN", "program": "dft", "known_error": "Those of linear gold(I) were 11 to 38% too small, and those of square-planar gold(III) up to 1.9 mm/s off, most of all where the measured one is near zero."}, "notes": ["Spin–orbit coupling is left out, which can move the gradients at and beside Pt and Au. In our tests it moved some heavy elements' by next to nothing, and Bi's in Bi₂Se₃ by over half.", "The line was fitted to shifts from −1.47 to +2.45 mm/s, so one outside that range may be further off."], "caution": "Some of these results are doubtful; see the notes after them.", "values": {"sites": {"Au1": {"isomer_shift_mm_per_s": null, "quadrupole_splitting_mm_per_s": 0.96, "Vzz_1e21_V_per_m2": 8.78, "asymmetry": 0.42, "Vzz_axis": "along a"}, "Au2": {"isomer_shift_mm_per_s": null, "quadrupole_splitting_mm_per_s": -0.71, "Vzz_1e21_V_per_m2": -6.55, "asymmetry": 0.36, "Vzz_axis": "along c"}}}, "structure": {"cell": {"a": 4.273, "b": 12.548, "c": 7.457}, "sites": [["Mg", "2a", 0, 0, 0], ["Mg", "4d", 0, 0.1399, 0.3566], ["Mg", "4d", 0, 0.3282, 0.5833], ["Mg", "4d", 0, 0.358, 0.1609], ["Pt", "4d", 0, 0.2082, 0.8835], ["Au", "2a", 0, 0, 0.6379], ["Au", "2b", 0, 0.5, 0.8027]], "relaxed_in": "r²SCAN", "starting_structure": "a calculated one from the Alexandria database"}, "ground_state": {"method": "r²SCAN", "program": "dft", "energy_above_hull_meV_per_atom": 14, "magnetic_order": "none"}, "notes_on_the_results": {"notes": ["The parameters are for atoms at rest. Velocities are for the γ ray of 77.3 keV. The splitting has the sign of eQVzz, for the ground level's tabulated quadrupole moment Q of +547 mb (Stone, IAEA, INDC(NDS)-0833, 2021). A site's number counts its element's sites in the structure's order.", "At Au1 the isomer shift comes out as +4.93 mm/s.", "At Au1, a coarser mesh of k-points changes the quadrupole splitting by 0.06 mm/s.", "At Au2 the isomer shift comes out as +5.12 mm/s.", "At Au2, a coarser mesh of k-points changes the quadrupole splitting by 0.07 mm/s.", "By Löwdin's projections in the DFT code, Au1's d orbitals hold 9.85 electrons, and dxy + dx²−y² − (dxz + dyz)/2 − dz² is −0.01, with z along the axis of Vzz; Au2's d orbitals hold 9.83 electrons, and dxy + dx²−y² − (dxz + dyz)/2 − dz² is 0.00, with z along the axis of Vzz. These counts move charge from anions to cations, so they compare only between sites with like neighbours, and to about 0.03 electron. A positive imbalance makes Vzz more positive, but uneven p orbitals, which aren't counted, often outweigh it.", "The isomer shift is against a source in Pt, from the density at the nucleus by a straight line that is fitted to the measured shifts of 12 sites. It misses those by nearly a fifth of their range, so the shift isn't given as a value."]}, "run_times": {"this_property": ["r²SCAN single point with electric field gradients (11 atoms, 960 k-points): 2.4 min on 4 vCPUs (Intel Xeon).", "r²SCAN single point with electric field gradients on a coarser k-mesh as a check (11 atoms, 480 k-points): 35 s on 4 vCPUs (Intel Xeon).", "r²SCAN single point (11 atoms, 480 k-points): 45 s on 4 vCPUs (AMD EPYC).", "Together these used 15 vCPU-minutes."]}}